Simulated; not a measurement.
{"formula": "CaZrSb", "space_group": "I4/mmm", "property": "plasma frequency and Fermi velocity", "method": {"name": "r²SCAN+rVV10", "program": "Our DFT code and BoltzTraP2 26.3.1", "known_error": "In our tests on 28 metals, its plasma frequencies missed the measured ones by 13% in the median and were mostly too high, most of all in the magnets Fe and FeSn, at 1.7 and 2.6 times the measured."}, "notes": ["BoltzTraP2 interpolated the bands from 840 irreducible k-points. The sums over the Fermi surface are at 300 K, without spin–orbit coupling. The plasma frequency is Drude's, unscreened. All electrons are taken to have one mean free path λ, which isn't calculated. Correlations that make electrons heavier are left out."], "caution": "The crystal's structure or ground state is in some doubt; see the notes after the results.", "values": {"plasma_frequency_eV": 3.28, "rms_fermi_velocity_1e5_m_per_s": 3.7, "resistivity_times_mean_free_path_1e-16_ohm_m2": 19.8, "lowest_plasma_frequency_eV": 1.64, "highest_plasma_frequency_eV": 3.85, "resistivity_times_mean_free_path_along_best_axis_1e-16_ohm_m2": 14.6, "resistivity_times_mean_free_path_along_worst_axis_1e-16_ohm_m2": 70.4}, "structure": {"cell": {"a": 4.368, "c": 16.696}, "sites": [["Ca", "4e", 0, 0, 0.1736], ["Zr", "4c", 0, 0.5, 0], ["Sb", "4e", 0, 0, 0.3707]], "relaxed_in": "r²SCAN+rVV10", "starting_structure": "a calculated one from the Alexandria database"}, "ground_state": {"method": "r²SCAN+rVV10", "program": "our DFT code", "energy_above_hull_meV_per_atom": 72, "magnetic_order": "none"}, "repeats": [{"of": "a sum over the Fermi surface", "report": ["Fermi surface at 300 K, on the structure that our DFT code relaxed, by BoltzTraP2 on VASP's bands in r²SCAN+rVV10 without spin–orbit coupling.", "The plasma frequency is 3.85 eV in the ab plane and 1.64 along c, with a root mean square of 3.28. The root-mean-square velocity is 3.71 × 10⁵ m/s. On its own k-mesh and at 300 K, this sum has 0.80 states per eV and atom at the Fermi level.", "With one mean free path for all electrons, the resistivity times that path is 14.6 × 10⁻¹⁶ Ω m² in the ab plane and 70.4 along c, with a harmonic mean of 19.9.", "Each run chooses its own uniform k-mesh, which here has 10,800 points, so part of any difference from another run may be the mesh's."], "run_times": {"this_calculation": ["BoltzTraP2, band interpolation and Boltzmann transport, 4 runs (6 atoms, 4 bands): from 2 s (60 irreducible k-points) to 6 s (840 irreducible k-points) on 4 vCPUs (AMD EPYC), summing to 15 s."]}}], "notes_on_the_results": {"notes": ["The plasma frequency is 3.85 eV in the ab plane and 1.64 along c, with a root mean square of 3.28. On their own k-mesh, these sums have 0.80 states per eV and atom at the Fermi level.", "The resistivity times λ is 14.6 × 10⁻¹⁶ Ω m² in the ab plane and 70.4 along c, with a harmonic mean of 19.8.", "The remaining notes are on the crystal's structure and ground state.", "Another structure of this formula, one from OQMD in space group P4/nmm, lies 51 meV per atom below the crystal."]}, "run_times": {"this_property": ["Our DFT code, r²SCAN+rVV10 single point with band energies (6 atoms, 400 k-points, bands at 60 k-points): 18 s on 4 vCPUs (Intel Xeon).", "Our DFT code, r²SCAN+rVV10 single point with band energies, 6 runs (6 atoms, 400 k-points): from 7 s (bands at 157 k-points) to 17 s (bands at 840 k-points) on 16 vCPUs (Intel Xeon), summing to 64 s.", "BoltzTraP2, band interpolation and Boltzmann transport, 4 runs (6 atoms, 4 bands): from 2 s (60 irreducible k-points) to 6 s (840 irreducible k-points) on 4 vCPUs (AMD EPYC), summing to 14 s.", "Together these used 19 vCPU-minutes."]}}